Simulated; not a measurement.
{"formula": "AcIO4", "space_group": "P2_1/c", "property": "orbital make-up of the electronic states", "method": {"name": "r²SCAN, with Löwdin's projections of the states", "program": "our DFT code", "known_error": "In our tests on 61 crystals, our DFT code and VASP agreed within 0.05 eV on a centre and 1 point on a share nine times in ten, but another choice of orbitals often changes a share by 10 to 60% of itself, and typically moves a centre by 0.1 eV, or by 0.3 for an early metal's d and 0.7 for a metal's p."}, "notes": ["Our DFT code projects the states on free atoms' orbitals, made orthogonal by Löwdin's method, and our own script averages over energy, so counts and shares are approximate.", "A shell's centre is the mean energy of the middle 80% of its filled states, over all its element's atoms, and its marks are the means around their 10% and 90% points. Its count includes its share of the bonds, so a formally empty shell has one too.", "What a shell has below the lowest energy that is counted, as in the 2s bands of N, O and F, is left out, so its count can be short.", "Energies are from the valence-band top, and states are counted down to −12 eV. A shell may have gaps between its marks, so its centre is a mean and needn't be a level. Weight in a distant band can pull a mark far out, and the centre too.", "The shares of the highest filled and the lowest empty state are means over any states that are degenerate with them. Those within 0.3 eV can differ, since a flatter band nearby can outweigh that state.", "The rest of the states lies in shells that aren't named, such as most elements' outer s, or in no orbital, as between the atoms. Most metals' empty p shells aren't projected on, so their neighbours' counts and shares take in part of that weight.", "The d shell of Ac is wide enough to take in part of the neighbours' states, so its weight in the filled states can be too high.", "The f shell of Ac is empty in the free atom, so its count is mixed in from other states, and its weight in the filled states depends much on the projection.", "These states are calculated without spin–orbit coupling, which would split I 5p.", "The remaining notes are on the crystal's structure and ground state.", "The gap in r²SCAN is typically 20 to 30% too narrow, by our tests."], "structure": {"cell": {"a": 6.395, "b": 6.886, "c": 10.375, "beta": 124.95}, "sites": [["Ac", "4e", 0.1233, 0.0953, 0.3647], ["I", "4e", 0.4771, 0.5827, 0.6636], ["O", "4e", 0.2226, 0.1582, 0.641], ["O", "4e", 0.2498, 0.0499, 0.8834], ["O", "4e", 0.2562, 0.6624, 0.726], ["O", "4e", 0.421, 0.677, 0.0693]], "relaxed_in": "r²SCAN", "starting_structure": "a calculated one from the Alexandria database"}, "values": {"filled_shells": {"Ac 6d": {"electrons_per_atom": 1.0, "centre_eV": -3.18, "lower_mark_eV": -6.1, "upper_mark_eV": -1.2}, "Ac 5f": {"electrons_per_atom": 0.4, "centre_eV": -2.78, "lower_mark_eV": -6.3, "upper_mark_eV": -0.9}, "I 5p": {"electrons_per_atom": 2.2, "centre_eV": -5.67, "lower_mark_eV": -6.4, "upper_mark_eV": -2.6}, "O 2p": {"electrons_per_atom": 4.8, "centre_eV": -2.54, "lower_mark_eV": -5.8, "upper_mark_eV": -0.8}}, "shares_within_0.3_eV_of_the_valence_band_top_percent": {"O 2p": 79, "I 5p": 7, "Ac 6d": 2, "Ac 5f": 1, "the rest": 12}, "shares_within_0.3_eV_of_the_conduction_band_bottom_percent": {"I 5p": 47, "O 2p": 28, "Ac 6d": 7, "Ac 5f": 1, "the rest": 16}, "shares_of_the_highest_filled_state_percent": {"O 2p": 80, "I 5p": 6, "Ac 6d": 2, "the rest": 12}, "shares_of_the_lowest_empty_state_percent": {"I 5p": 45, "O 2p": 27, "Ac 6d": 7, "Ac 5f": 1, "the rest": 20}}, "ground_state": {"method": "r²SCAN", "program": "our DFT code", "energy_above_hull_meV_per_atom": 29, "magnetic_order": "none"}, "run_times": {"this_property": ["Our DFT code, r²SCAN single point with density of states (24 atoms, 48 k-points, 504-point k-mesh for the density of states): 1.8 min on 16 vCPUs (Intel Xeon)."]}}